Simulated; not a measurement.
{"formula": "NH4HCO3", "space_group": "Pccn", "property": "refractive index and optical absorption", "method": {"name": "r²SCAN+rVV10 by independent particles, moved to HSE06's gap, without excitons, local fields, phonons or spin–orbit coupling", "program": "dft", "known_error": "In our tests on three crystals of molecules or rare-gas atoms the refractive index was 6 to 9% too high, partly because their relaxed cells are denser than the measured ones."}, "notes": ["Local fields, which are strong in a molecule or a molecular ion, would lower the index most along its bonds, and can halve the birefringence, though they hardly changed a carbonate's.", "The onsets rest on HSE06's gap, which is too narrow in such crystals, and leave out excitons, which lower a real edge and so take back much of that error, or reverse it. In our two tests, that gap lay 0.3 and 0.4 eV above the measured edge of absorption.", "The remaining notes are on the crystal's structure and ground state.", "In a crystal of molecules, the gap in r²SCAN+rVV10 was typically 35 to 45% narrower than by G₀W₀ in our tests."], "values": {"refractive_index_at_long_wavelengths": 1.52, "electronic_permittivity": 2.33, "refractive_index_at_589_nm": 1.54, "refractive_index_at_589_nm_by_polarisation": {"along a": 1.45, "along b": 1.57, "along c": 1.58}, "birefringence_at_long_wavelengths": 0.124, "birefringence_at_589_nm": 0.129, "abbe_number": 75, "onset_of_direct_absorption_at_1_per_μm_eV": 7.89, "onset_above_band_gap_eV": 0.6, "onset_of_direct_absorption_at_10_per_μm_eV": 8.58, "direct_absorption_at_589_nm_per_μm": 0, "efficiency_of_an_ideal_solar_cell_0.5_μm_thick_by_direct_absorption_percent": 0.0}, "measured": ["Measured: refractive index 1.536 (teschemacherite, single crystal, at 589 nm, single listed index).", "Measured: refractive index 1.5358 (at 589 nm, anisotropic crystal)."], "structure": {"cell": {"a": 6.93, "b": 10.649, "c": 8.657}, "sites": [["C", "8e", 0.0084, 0.2453, 0.1582], ["H", "8e", 0.0259, 0.7296, 0.1212], ["H", "8e", 0.1248, 0.5298, 0.8684], ["H", "8e", 0.1629, 0.5589, 0.4522], ["H", "8e", 0.1892, 0.0696, 0.8402], ["H", "8e", 0.197, 0.0651, 0.5123], ["O", "8e", 0.0165, 0.6923, 0.4709], ["O", "8e", 0.0415, 0.6775, 0.2186], ["O", "8e", 0.0739, 0.1448, 0.6762], ["N", "8e", 0.2424, 0.012, 0.4192]], "relaxed_in": "r²SCAN+rVV10", "starting_structure": "a measured one from the Crystallography Open Database"}, "ground_state": {"method": "r²SCAN+rVV10", "program": "dft", "energy_above_hull_meV_per_atom": 0, "magnetic_order": "none"}, "notes_on_the_results": {"notes": ["Every transition is moved up by 1.41 eV, which makes the least direct gap 7.29 eV, as in HSE06. That is also its band gap.", "The transition across r²SCAN+rVV10's least direct gap, at Γ, is forbidden or nearly so: its Kane energy 2|p|²/m is under 0.01 eV. The first transition at that point whose mean Kane energy is 1 eV or more lies 1.06 eV higher.", "Direct absorption that is under 1 per μm, but can still matter in a thick piece, begins at the least direct gap of 7.29 eV.", "Some polarisation reaches 1 per μm at 7.78 eV, and at 8.23 eV all of them do, a spread of 0.45 eV. By axis, it is first reached at 8.23 eV along a, 7.97 eV along b and 7.78 eV along c. In between, the strongest absorption falls back to 1.7 per μm, at 8.04 eV.", "Up to 14 eV, the mean ε₂, smoothed by 0.1 eV, has a peak of 4.3 at 9.2 eV.", "The remaining notes are on the crystal's structure and ground state.", "Its volume ends 6% smaller than in the measured structure from which it began. The calculation leaves out thermal and zero-point expansion."]}, "run_times": {"this_property": ["HSE06 single point with band energies (80 atoms, 12 k-points, bands at 7 k-points): 28 s on 16 vCPUs (AMD EPYC).", "r²SCAN+rVV10 single point with independent-particle optics (80 atoms, 24 k-points, 12-point k-mesh for the optics, 308 bands, k·p interpolation between the k-points): 58 s on 16 vCPUs (Intel Xeon).", "r²SCAN+rVV10 single point with independent-particle optics (80 atoms, 24 k-points, 1 k-point for the optics, 128 empty bands): 21 s on 16 vCPUs (AMD EPYC).", "Together these used 29 vCPU-minutes."]}}